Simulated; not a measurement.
{"formula": "Er2Ni2Al", "space_group": "Immm", "property": "Bader charges", "method": {"name": "r²SCAN, with Bader's analysis of the density", "program": "our DFT code", "known_error": "In our tests on ten compounds of lanthanides with 4f in the core, our DFT code's charge on the lanthanide was 0.03 to 0.08 e higher than VASP's, and no other element's differed by more."}, "notes": ["A Bader charge is not an oxidation state: in a salt it's usually smaller, and in an alloy it also counts how the atoms share the space.", "Our own script averages the atoms' charges, and gives any maximum of the density on a bond between two like atoms of a non-metal or metalloid to those atoms.", "Electrons between the atoms, as in an electride, count as an atom's unless the density has a maximum there.", "The remaining notes are on the crystal's structure and ground state.", "Er is calculated as trivalent, with its 4f electrons held in the core, so their moment and levels are left out. Its PAW file is pslibrary's, regenerated with an added f projector that was set by agreement with VASP."], "values": {"mean_charges_e": {"Er": 1.39, "Ni": -1.61, "Al": 0.43}, "mean_basin_volumes_Å3": {"Er": 16.6, "Ni": 20.7, "Al": 15.4}}, "structure": {"cell": {"a": 4.136, "b": 5.323, "c": 8.169}, "sites": [["Er", "4i", 0, 0, 0.2977], ["Ni", "4g", 0, 0.2668, 0], ["Al", "2b", 0, 0.5, 0.5]], "relaxed_in": "r²SCAN", "starting_structure": "a calculated one from the Materials Project"}, "ground_state": {"method": "r²SCAN", "program": "our DFT code", "energy_above_hull_meV_per_atom": 0, "magnetic_order_without_4f_moments": "none"}, "run_times": {"this_property": ["Our DFT code, r²SCAN single point with Bader charges (5 atoms, 1,152 k-points): 29 s on 4 vCPUs (AMD EPYC)."]}}